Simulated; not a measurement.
{"formula": "LiCa7Ge3H3", "space_group": "Pnma", "property": "point defect", "of": {"defect": "interstitial Ca"}, "method": {"name": "HSE06 supercell at one k-point, with the atoms held where r²SCAN left them after a search in PBEsol, and corrected for its size", "program": "VASP 6.6.1, with our DFT code for the band gap and the permittivities, and pydefect 0.10.1 for the correction"}, "notes": ["Charges from +2 to 0 were calculated, in a supercell of 112 atoms whose images lie 13.1 Å apart. There, at one mean-value k-point, away from Γ, VASP relaxed seven defect structures with PBEsol, and then, with r²SCAN, the best at each charge that the defect held. A relaxation stops, often at its first step in the second functional, once it is predicted to gain under 4 meV more in the first or 8 meV in the second, and that gain is counted. One that runs out of steps may have up to 50 meV left. The size correction (after Kumagai and Oba) uses a static permittivity of 21 to 31 by axis.", "Only its likeliest places were calculated, so a lower one may have been missed. Only the nearest neighbours are listed, so longer bonds may be left out."], "caution": "Some of these results are doubtful; see the notes after them.", "structure": {"cell": {"a": 9.822, "b": 13.714, "c": 8.727}, "sites": [["Li", "4c", 0.135, 0.25, 0.2443], ["Ca", "4c", 0.3838, 0.25, 0.8047], ["Ca", "8d", 0.0892, 0.1101, 0.945], ["Ca", "8d", 0.1135, 0.6105, 0.6698], ["Ca", "8d", 0.1847, 0.119, 0.5457], ["Ge", "4c", 0.3929, 0.25, 0.4235], ["Ge", "8d", 0.1317, 0.5251, 0.2875], ["H", "4c", 0.0234, 0.25, 0.4597], ["H", "4c", 0.1334, 0.25, 0.748], ["H", "4c", 0.2479, 0.25, 0.0408]], "relaxed_in": "r²SCAN", "starting_structure": "a calculated one from the Materials Project"}, "values": {"host_band_gap_eV": 1.24, "stable_charges": [2, 1, 0], "further_charges_may_be_stable": true, "transition_levels": [{"charges": "+2/+1", "above_valence_band_eV": null, "below_conduction_band_eV": null}, {"charges": "+1/0", "above_valence_band_eV": null, "below_conduction_band_eV": null}]}, "ground_state": {"method": "r²SCAN", "program": "our DFT code", "energy_above_hull_meV_per_atom": 0, "magnetic_order": "none"}, "notes_on_the_results": {"notes": ["VASP then ran HSE06 on two of the defect's structures and on the perfect cell, with the atoms held. Those are the states that were stable in r²SCAN or might become so, and the hybrid hasn't tested any other charge. The valence-band top is the perfect cell's highest level, moved by r²SCAN's step from its k-point to the true top, and the gap of 1.2 eV is HSE06's by our DFT code.", "A carrier is widely spread in the hybrid. In so small a cell its exchange with itself and the size correction then make its level too deep, so that isn't settled.", "As the Fermi level rises through the gap, the defect's charge goes from +2 to +1, then 0. (+2/+1) isn't settled, and came out 1.04 eV above the valence-band top and 0.20 eV below the conduction-band bottom. (+1/0) isn't settled: at a charge of 0, a further electron may well be held like the one before it, but this method can't show by how much. It isn't known whether the defect can turn negative.", "Counting from the valence-band top, the study from r²SCAN's energies, in the same gap, has (+2/+1) shallow, about 0.047 eV from the conduction-band bottom by a hydrogen-like model; (+1/0) shallow, about 0.012 eV from the conduction-band bottom by a hydrogen-like model.", "At a charge of +2, it has 4 Ge at 2.78 to 3.07 Å and 4 Ca at 2.80 to 2.94 Å. At a charge of +1, with one unpaired electron, it has 4 Ge at 2.78 to 3.06 Å and 4 Ca at 2.80 to 2.94 Å.", "At a charge of +1 a carrier has a wide orbital, which in so small a cell gains up to 0.06 eV too much by exchange with itself, so it may be bound that much less.", "The remaining notes are on the crystal's structure and ground state.", "At its size, the gap in r²SCAN is typically 20 to 40% too narrow, by our tests, and can be under half the real one."], "on_the_method": {"known_error": "This sort of defect wasn't checked systematically, but donors' levels deeper than 0.1 eV were 0.3 eV from measured ones on average, and anion vacancies' 0.5 eV."}}, "run_times": {"this_property": ["Our DFT code, r²SCAN single point (56 atoms, 8 k-points): 48 s on 4 vCPUs (Intel Xeon).", "Our DFT code, HSE06 single point with band energies (56 atoms, 4 k-points, bands at 1 k-point): 3.8 min on 32 vCPUs (Intel Xeon).", "Our DFT code, r²SCAN single point with band energies (56 atoms, 24 k-points, bands at 4 k-points): 18 s on 16 vCPUs (AMD EPYC).", "Our DFT code, r²SCAN DFPT Γ-point phonons, permittivity and Born charges with their ground state (56 atoms, 24 k-points, further k-points of its own for the field's response): 9.5 min on 16 vCPUs (AMD EPYC).", "pydefect, finite-size charge corrections, 9 runs: 2 to 3 s each on 4 vCPUs, summing to 20 s.", "Its runs, timed or not, include those on the perfect crystal, and the semilocal search for the defect's structures."]}}